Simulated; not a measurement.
{"fragment": "CHCHCCCHCH", "formula": "C6H4", "face": "IrSi(011)", "about": "Part of a network of reactions for the thermal atomic layer deposition of IrSi on itself. The slab was cut from the crystal at rev-vdW-DF2's lattice (a = 5.556, b = 3.295, c = 6.265 Å), and is 7.4 Å thick, with its lowest 50% of atoms held and Si outermost. In rev-vdW-DF2 it had the lowest surface energy, by only 1 to 3%, of 38 endings of 9 low-index faces that aren't polar, each in its smallest cell, at chemical potentials midway between those of the film's equilibria with its two neighbouring solids. In rev-vdW-DF2's tests of this slab with Cl, CO and an adatom, a finer k-mesh than the energies' moved an energy of adsorption by up to 0.03 eV (1.6%), and more held layers by 0.07 eV (4.1%), where the percentages are of those energies' mean size.", "method": "Plane-wave PAW DFT. rev-vdW-DF2 made the structures and vibrations, from starts that learned potentials proposed, and r²SCAN+rVV10, optB88-vdW and RPBE are single points on those structures. optB88-vdW is close kin to rev-vdW-DF2, so their agreement shows little, and RPBE has no dispersion, so it binds large fragments too weakly. A star marks what is adsorbed. Each fragment is alone in its cell on a clean face, where a film that grows is crowded and rough. Energies are electronic, with no zero-point energy unless they say so. The slab is Ir48Si48, with its lowest 48 atoms held, in a cell of 1.57 nm² by 25 Å, with a dipole correction. Its k-mesh is 2×2 shifted for structures and 2×2 shifted for energies, which are extrapolated from a Gaussian smearing of 0.2 eV. Each energy had a search for lower electronic states. rev-vdW-DF2's also tested for a magnet, and the other methods have spin only where it found one. Free molecules and solids were relaxed in rev-vdW-DF2 too, in cells and meshes of their own, and each method has one cutoff for them and the slab. Atoms count as bonded within 1.22 times the sum of their covalent radii plus 0.1 Å, and hollows of different stacking aren't told apart. Wavenumbers are with the slab held still, so by the reduced mass the stretch of a bond to one of its atoms is too low, by up to about half where that atom is much the lighter.", "search": "The learned potential PET-MAD relaxed 112 starts, which were made by docking it at random sites. It then tried 96 changes to the lowest. Another learned potential relaxed 144 more starts. DFT relaxed 5 of the proposed structures.", "known_errors": ["Against 9 binding energies of H, O and small molecules on Ru, Rh and Ir, derived from measurements, the mean absolute error was 0.33 eV (29% of the mean size) in rev-vdW-DF2, 0.49 (43%) in r²SCAN+rVV10, 0.33 (29%) in optB88-vdW and 0.29 (25%) in RPBE. In rev-vdW-DF2, all of them were too strong. RPBE's error is mostly that of NH₃ and two alkanes, which it binds too weakly or not at all. In rev-vdW-DF2, 7 differences between them of over 0.2 eV (0.61 on average) were 25% off, and 100% had the right sign. So rev-vdW-DF2 missed our pass mark (0.2 eV and 25%, with differences under 50% off and 85% right in sign). Trends between faces are barely tested. No measured case had a halogen, a precursor or a large ligand, or was on Mo or a compound.", "A random 75 early fragments were searched again, about three times as hard and from another seed. In rev-vdW-DF2 that found a state over 0.1 eV lower (3% of a mean formation energy) in 6 of them, by at most 0.8 eV. The larger ones among them had had about 50 to 65 starts on PET-MAD, where later ones have 112."], "first_starts_that_became_something_else_on_PET-MAD": {"cyclo[C(CHCH)CCHCH]*": 2, "cyclo[C(CCHCH)CHCH]*": 2, "[C]1[C][CH]2[CH][CH]2[CH]1*": 1, "cyclo[CCCH(CH)CHCH]*": 1, "others": 1}, "formation_energy_eV": {"reaction": "6 CH4(g) → CHCHCCCHCH* + 10 H2(g)", "rev-vdW-DF2": 6.83, "r²SCAN+rVV10": 7.44, "optB88-vdW": 6.88, "RPBE": 8.63, "range": "1.80 eV, 24% of their mean size (0.61 eV without RPBE)", "signs": "agree"}, "in_rev-vdW-DF2": {"bonded": "C to 1 Si (×2); C to 1 Ir and 1 Si; C to 1 Ir", "bonds_to_the_slab_Å": {"C1–Si(s)": [1.87], "C5–Si(s)": [1.97], "C5–Ir(s)": [2.22], "C6–Ir(s)": [2.06], "C9–Si(s)": [1.86]}, "own_bonds_Å": {"C1–C3": 1.35, "C3–C5": 1.49, "C5–C6": 1.43, "C6–C7": 1.46, "C7–C9": 1.36}, "bader_charge_e": -2.08, "bader_charges_e": {"C1": -0.7, "C3": -0.04, "C5": -0.64, "C6": -0.14, "C7": -0.01, "C9": -0.71}, "work_function_eV": {"clean": 4.95, "with_it": 4.65}, "d_band_centre_of_the_bonded_atoms_when_clean_eV": -2.11, "largest_move_of_a_slab_atom_Å": 0.25, "poses_and_their_eV_above_it_on_the_structures_mesh": [["C to 1 Si (×2); C to 1 Ir and 1 Si; C to 1 Ir", 0.0], ["C to 1 Si (×2); C to 1 Ir; C to 1 Ir and 1 Si", 0.0], ["C to 1 Si (×2); C to 2 Ir; C to 1 Ir and 1 Si", 0.06], ["C to 1 Si (×2); C to 1 Ir and 1 Si (×2)", 0.38], ["C to 1 Si; C to 1 Ir and 1 Si (×2); C to 2 Ir", 0.47]], "structure_Å": "C1 0.00 0.00 1.92; H2 -0.28 0.69 2.72; C3 0.22 -1.31 2.19; H4 0.12 -1.69 3.21; C5 0.57 -2.31 1.15; C6 1.92 -2.81 1.09; C7 2.86 -2.40 2.11; H8 2.45 -2.15 3.09; C9 4.20 -2.25 1.90; H10 4.84 -1.90 2.72; Si(s) 0.18 0.49 0.13; Ir(s) 0.81 -1.65 -0.95; Si(s) -1.01 -2.89 0.13; Ir(s) 2.70 -3.68 -0.61; Si(s) 4.85 -2.50 0.18"}, "run_times": ["a search for a fragment's poses with the learned potential PET-MAD (106 atoms): 618 s on 16 vCPUs (AMD EPYC).", "relaxations with a learned potential, and not DFT (106 atoms): 22 s on one shared H100.", "rev-vdW-DF2 relaxation of a slab, 6 runs (96 to 106 atoms): 55 to 201 s each on 16 vCPUs (AMD EPYC, Intel Xeon).", "rev-vdW-DF2 single point on a slab, with a search for lower electronic states, 3 runs (96 to 106 atoms): 29 to 357 s each on 16 vCPUs (AMD EPYC).", "r²SCAN+rVV10 single point on a slab, with a search for lower electronic states, 2 runs (96 to 106 atoms): 116 to 401 s each on 16 vCPUs (AMD EPYC, Intel Xeon).", "optB88-vdW single point on a slab, with a search for lower electronic states, 2 runs (96 to 106 atoms): 31 to 47 s each on 16 vCPUs (AMD EPYC).", "RPBE single point on a slab, with a search for lower electronic states, 2 runs (96 to 106 atoms): 21 to 34 s each on 16 vCPUs (AMD EPYC).", "rev-vdW-DF2 force constants of an adsorbate by finite differences in the DFT code, 2 runs (106 atoms): 589 to 637 s each on 16 vCPUs (AMD EPYC)."]}